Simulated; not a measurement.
{"formula": "Y4CoIn3", "space_group": "P4/mmm", "property": "magnetic ground state among collinear orders", "method": {"name": "r²SCAN", "program": "dft", "known_error": "On metals of V to Ni other than oxides and halides in our tests, it told rightly whether a magnet has a net moment or is an antiferromagnet in 82 of 96, made strong magnets' net moments 14% too large on average, and gave moments to 13 of 22 that have no magnetic order. Its competing phases and elements may have used any of our builds. Put on one zero, their energies agreed within 0.13 meV per atom in nine of ten, but about one magnetic run in fifty ended in another state."}, "notes": ["The moments are spins alone, and a site's is that within a sphere whose radius is about 0.4 of its atom's shortest bond.", "A label such as Y1 counts that element's sites, in the structure's order.", "The polarisation is averaged over about 0.1 eV.", "Moments that are too large can reverse the polarisation's sign, as they do in iron.", "r²SCAN puts the magnetic metals Cr, Fe and Co too low in energy beside many of their compounds, so one that has been made can seem unstable, most of all where that element is among its competing phases.", "In our tests r²SCAN made most magnetic metals' net moments too large, a few by over half. A weak moment can be several times too large, and even a large one may not be real."], "caution": "Some of these results are doubtful; see the notes after them.", "structure": {"cell": {"a": 3.519, "c": 16.035}, "sites": [["Y", "2g", 0, 0, 0.1016], ["Y", "2g", 0, 0, 0.3663], ["Co", "1c", 0.5, 0.5, 0], ["In", "1d", 0.5, 0.5, 0.5], ["In", "2h", 0.5, 0.5, 0.2342]], "relaxed_in": "r²SCAN", "starting_structure": "a calculated one from the Alexandria database"}, "values": {"magnetic_order": "ferromagnetic", "kind_of_order_is_decided_in_this_method": true, "net_moment_μB_per_formula_unit": 0.65, "magnetisation_T": 0.038, "site_moments_μB": {"Y1": -0.11, "Y2": -0.17, "Co": 1.69, "In2": 0.03}, "spin_polarisation_at_fermi_level_percent": 0, "list_of_orders": [{"order": "parallel spins", "energy_meV_per_magnetic_atom": 0}, {"order": "spins opposed in none of the Co–Co pairs at 3.54 Å, none at 5.00 Å and all at 15.89 Å", "energy_meV_per_magnetic_atom": 5.3}, {"order": "spins opposed in 1/4 of the Co–Co pairs at 3.54 Å, half at 5.00 Å and none at 15.89 Å", "energy_meV_per_magnetic_atom": 74}, {"order": "spins opposed in half of the Co–Co pairs at 3.54 Å, all at 5.00 Å and none at 15.89 Å", "energy_meV_per_magnetic_atom": 119}, {"order": "spins opposed in all of the Co–Co pairs at 3.54 Å, none at 5.00 Å and all at 15.89 Å", "energy_meV_per_magnetic_atom": 187}]}, "ground_state": {"method": "r²SCAN", "program": "dft", "energy_above_hull_meV_per_atom": 16}, "notes_on_the_results": {"notes": ["By their coarse meshes of k-points, the list's energies can be several meV off.", "This is the lowest state found from nine collinear starts. The list's distances and energies, per Co, are from rougher runs with fewer k-points, on the structure relaxed from parallel spins. With the two compared states relaxed and with the full k-points, the best other state lies 8.8 meV per Co higher. The list leaves out further states, from +131 up."]}}